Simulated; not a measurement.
{"formula": "Sr2Au3Al", "space_group": "Fmmm", "property": "relaxed structure and formation energy", "method": {"name": "r²SCAN", "program": "our DFT code", "known_error": "On alloys and other crystals with few anions or none in our tests, it missed measured formation enthalpies by 0.05 eV per atom and volumes by 1.5% on average. Its competing phases and elements may have used any of our builds. Put on one zero, their energies agreed within 0.13 meV per atom in nine of ten, but about one magnetic run in fifty ended in another state."}, "notes": ["A learned potential took the relaxation's first steps, and DFT finished it. No distortion of lower symmetry was looked for, except any that an order of spins or orbitals brings, so the crystal may be unstable against one.", "The values with spin–orbit coupling rest on a further run, with no atom moved. All the others leave it out. In our tests on six compounds, our DFT code and VASP differed by 0.01 eV per atom on average in the coupling's effect on the formation energy.", "The hull is built from a list of measured and predicted phases of these elements, in the same method. Most of those were relaxed by a learned potential and then loosely by DFT, which in a few left the potential's cell as it was.", "In our tests the cohesive energies of 22 transition metals missed by 0.4 eV per atom on average, and a compound carries its elements' errors in proportion.", "The states at the Fermi level are averaged over about 0.1 eV.", "A label such as Sr1 counts that element's sites, in the structure's order.", "The formation energy is relative to fcc Sr (ferromagnetic in r²SCAN, unlike the real metal; the moments lower that metal by about 8 meV per Sr atom), fcc Au and fcc Al."], "values": {"formation_energy_eV_per_atom": -0.714, "energy_above_hull_meV_per_atom": 62, "cohesive_energy_eV_per_atom": 3.62, "band_gap_eV": 0.0, "states_at_fermi_level_per_eV_per_atom": 0.56, "unenhanced_sommerfeld_coefficient_mJ_per_K2_per_mol_of_atoms": 1.33, "density_g_per_cm3": 8.54, "volume_Å3_per_atom": 25.71, "magnetic_order": "none", "formation_energy_with_spin_orbit_eV_per_atom": -0.727, "band_gap_with_spin_orbit_eV": 0.0, "states_at_fermi_level_with_spin_orbit_per_eV_per_atom": 0.48, "dimensions_of_bonding": 3, "is_polar": false, "nearest_neighbours_Å": {"Au–Al": 2.51, "Sr–Au": 3.33}, "neighbours": {"Sr1": "8 Au (4 at 3.33 and 4 at 3.34 Å) and 4 Al at 3.39 Å", "Sr2": "10 Au (4 at 3.38, 2 at 3.44 and 4 at 3.47 Å), 2 Al at 3.43 Å and 1 Sr at 4.00 Å", "Au1": "1 Al at 2.51 Å, 2 Au at 2.83 Å and 6 Sr (4 at 3.34 and 2 at 3.44 Å)", "Au2": "1 Al at 2.51 Å, 2 Au at 2.80 and 2.83 Å and 6 Sr (2 at 3.33, 2 at 3.38 and 2 at 3.47 Å)", "Al": "3 Au at 2.51 Å and 6 Sr (4 at 3.39 and 2 at 3.43 Å)"}, "lowest_mixture_of_other_formulas": [{"formula": "SrAu2Al", "space_group": "Pnma", "share_of_atoms": 0.667, "formation_energy_eV_per_atom": -0.754, "structure_is_by_analogy": true}, {"formula": "SrAu", "space_group": "P2_1/m", "share_of_atoms": 0.333, "formation_energy_eV_per_atom": -0.822, "structure_is_from": "the Materials Project"}], "energy_above_that_mixture_meV_per_atom": 62}, "structure": {"cell": {"a": 8.369, "b": 9.262, "c": 15.921}, "sites": [["Sr", "8f", 0.25, 0.25, 0.25], ["Sr", "8g", 0.2392, 0, 0], ["Au", "8i", 0, 0, 0.1756], ["Au", "16m", 0, 0.2343, 0.4122], ["Al", "8i", 0, 0, 0.3334]], "relaxed_in": "r²SCAN", "before_relaxation": {"source": "a calculated one from the Alexandria database", "space_group": "Fmmm", "cell": {"a": 8.282, "b": 9.402, "c": 16.111}, "sites": [["Sr", "8f", 0.25, 0.25, 0.25], ["Sr", "8g", 0.2391, 0, 0], ["Au", "8i", 0, 0, 0.1756], ["Au", "16m", 0, 0.2335, 0.412], ["Al", "8i", 0, 0, 0.3332]]}}, "notes_on_the_results": {"notes": ["Another structure of this formula, one from Alexandria in space group Pmm2, lies 16 meV per atom below the crystal. That structure has a formation energy of −0.730 eV per atom and 25.6 Å³ per atom, and is listed with 6 atoms in its primitive cell. On its own mesh of k-points, that structure's gap is zero in r²SCAN.", "No lower state came from starting with parallel spins."]}, "run_times": {"relaxation_and_ground_state": ["The learned potential PET-MAD, first guess at the structure, which DFT may not use (12 atoms): 12 s on 4 vCPUs (AMD EPYC).", "Our DFT code, r²SCAN single point, 4 runs (12 atoms): from 15 s (128 k-points, light settings) to 51 s (128 k-points, spin-polarised, light settings) on 4 vCPUs (Intel Xeon), summing to 2.3 min.", "Our DFT code, r²SCAN single point (12 atoms, 288 k-points): 24 s on 16 vCPUs (Intel Xeon).", "Our DFT code, r²SCAN relaxation, 2 runs (12 atoms): 15 s (128 k-points, 6 steps) and 35 s (288 k-points, 5 steps) on 16 vCPUs (Intel Xeon).", "Our DFT code, r²SCAN single point with band energies (12 atoms, 189 k-points, bands at 137 k-points): 31 s on 16 vCPUs (Intel Xeon).", "Our DFT code, r²SCAN single point with density of states (12 atoms, 75 k-points, 600-point k-mesh for the density of states): 20 s on 16 vCPUs (Intel Xeon).", "Our DFT code, r²SCAN+SOC single point with density of states (12 atoms, 75 k-points, 600-point k-mesh for the density of states): 44 s on 16 vCPUs (Intel Xeon).", "Together these used 55 vCPU-minutes."]}}